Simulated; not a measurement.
{"formula": "HgGa4Sb4Te", "space_group": "R3m", "property": "doping limits", "method": {"name": "r²SCAN+rVV10 supercells of the charged native defects, at one k-point, corrected for their size, and set against HSE06's band edges", "program": "VASP 6.6.1, with our DFT code for the band edges and the permittivity, and pydefect 0.10.1 for the correction", "known_error": "Where two crystals' limits differed by 0.75 eV or more, the one with the lower value had reached the higher measured carrier density in 26 of 26 p-type pairs, mostly against three oxides, and 36 of 47 n-type ones, and in wide gaps the limits can be too hopeful by 0.7 eV or more."}, "notes": ["A limit is the Fermi level at which the first of these native defects costs nothing, and says nothing of whether a dopant dissolves or is shallow.", "The remaining notes are on the crystal's structure and ground state.", "Without spin–orbit coupling, a narrow gap in r²SCAN+rVV10 of a compound of Sb, Te, Hg or Tl can be too wide as well as too narrow.", "With spin–orbit coupling a gap in r²SCAN+rVV10 is usually too narrow, so it needn't be nearer the real one than the gap without."], "caution": "Some of these results are doubtful; see the notes after them.", "values": {"host_band_gap_eV": 0.57, "p_type_limit_above_valence_band_eV": 0.22, "n_type_limit_below_conduction_band_eV": -0.01, "growth_for_these_limits": "the only one that competing phases leave"}, "structure": {"cell": {"a": 4.352, "c": 54.059}, "sites": [["Hg", "3a", 0, 0, 0], ["Ga", "3a", 0, 0, 0.196], ["Ga", "3a", 0, 0, 0.3993], ["Ga", "3a", 0, 0, 0.594], ["Ga", "3a", 0, 0, 0.7976], ["Sb", "3a", 0, 0, 0.0502], ["Sb", "3a", 0, 0, 0.245], ["Sb", "3a", 0, 0, 0.4483], ["Sb", "3a", 0, 0, 0.8466], ["Te", "3a", 0, 0, 0.6425]], "relaxed_in": "r²SCAN+rVV10", "starting_structure": "a calculated one, made by putting other elements into a structure from the Materials Project or the Crystallography Open Database and relaxing it with the learned potential PET-OMat"}, "ground_state": {"method": "r²SCAN+rVV10", "program": "our DFT code", "energy_above_hull_meV_per_atom": 15, "magnetic_order": "none"}, "notes_on_the_results": {"notes": ["The limits are from vacancies of Hg, Ga, Sb and Te; interstitial Hg, Ga, Sb and Te; the antisites Te on Sb, Te on Hg, Te on Ga, Sb on Hg, Sb on Ga, Hg on Te, Hg on Sb, Ga on Te, Ga on Hg, Sb on Te, Hg on Ga and Ga on Sb. Of the sites of Ga and Sb, only three each were calculated. Net charges are in brackets, with any spin. With its electrons paired, each is taken at its usual charges, or, if it has none, at growing charges of both signs, up to one that is too great for it, and beyond 4 only as far as its ions' full charges lead. Unpaired electrons are tried where one of those states has a level for them. A listed state needn't be the defect's stable one anywhere in the gap, and at a high charge may include carriers that the host traps beside it. The supercell has 70 atoms, and its images lie 11.5 Å apart. There, at one mean-value k-point, away from Γ, VASP relaxed 150 defect structures with PBEsol, and then, with r²SCAN+rVV10, each defect's best at each charge that it held. A relaxation stops, often at its first step in the second functional, once it is predicted to gain under 4 meV more in the first or 8 meV in the second, and that gain is counted. One that runs out of steps may have up to 50 meV left. The size correction (after Kumagai and Oba) uses a static permittivity of 15.3 to 15.4 by axis, from our DFT code's perturbation theory with r²SCAN. That functional gives this crystal a direct gap of only 0.22 eV, so the permittivity is a rough one, from a coarse k-mesh that avoids the points of high symmetry.", "Aligned by the mean electrostatic potential, HSE06's valence-band top lies 0.16 eV below r²SCAN+rVV10's, and its conduction-band bottom 0.22 eV above r²SCAN+rVV10's, whose gap is 0.20 eV with the supercell's settings. Spin–orbit coupling is left out, and may narrow that gap by up to a few tenths of an eV. The chemical potentials are bounded by the crystal's competing phases, calculated in our DFT code with r²SCAN+rVV10 at 0 K. Any lower form of its own formula is ignored. These energies put the crystal 15 meV per atom above its competing phases of other formulas, which is within the functional's error, so it is taken as level with them, which narrows the chemical potentials' range or fixes them.", "p-type limit: 0.22 eV, counted from the valence-band top into the gap. With the Fermi level there, Ga on Hg (+) costs nothing. This gap is too narrow, beside the method's error, to tell whether p-type doping is hindered. This is with chemical potentials, counted from the elements at 0 K, of 0.00 eV for Hg, −0.41 eV for Ga, 0.00 eV for Sb and −0.42 eV for Te, in equilibrium with elemental Hg, elemental Sb, solid GaSb from the Materials Project and solid GaTe from the Materials Project.", "In that growth, with the Fermi level at the valence-band top, the formation energies, in the order in which the donors would pin it, are −0.22 eV for Ga on Hg (+), 0.07 eV for Te on Sb (+), 0.72 eV for Sb on Ga (2+), 1.01 eV for Hg on Te (2+), 1.96 eV for interstitial Sb (3+), 1.50 eV for the Te vacancy (2+), 2.32 eV for Hg on Sb (3+), 0.87 eV for Hg on Te (+, spin 1/2), 0.96 eV for Sb on Ga (+, spin 1/2), 1.93 eV for Hg on Sb (2+, spin 1/2), 1.98 eV for Te on Ga (2+, spin 1/2), 3.23 eV for the Sb vacancy (3+), 2.20 eV for interstitial Hg (2+), 2.41 eV for Te on Hg (2+), 1.20 eV for Sb on Hg (+), 2.46 eV for interstitial Sb (2+, spin 1/2), 3.13 eV for the Sb vacancy (2+, spin 1/2), 1.57 eV for interstitial Ga (+), 1.63 eV for Ga on Te (+), 1.73 eV for Hg on Sb (+), 1.87 eV for the Sb vacancy (+), 1.92 eV for interstitial Hg (+, spin 1/2), 1.94 eV for Te on Ga (+), 2.00 eV for interstitial Sb (+) and 2.41 eV for Te on Hg (+, spin 1/2). Where a defect costs more at a greater charge, by these energies it never takes that charge with the Fermi level in the gap. Ga on Hg (+) has 3 Te at 2.64 Å and 1 Sb at 2.71 Å, where Hg had 1 Sb at 2.71 Å and 3 Te at 2.83 Å.", "n-type limit: −0.01 eV, counted from the conduction-band bottom into the gap, and so inside the band. Only with the Fermi level there would the Hg vacancy (2−) cost nothing. By HSE06's edges that is too near the edge to tell whether n-type doping is hindered. This is in the same growth.", "In that growth, with the Fermi level at the conduction-band bottom, the formation energies, in the order in which the acceptors would pin it, are 0.03 eV for the Hg vacancy (2−), 0.07 eV for Hg on Ga (−), 0.19 eV for Sb on Te (−), 1.04 eV for the Ga vacancy (3−), 0.84 eV for the Te vacancy (2−), 0.99 eV for Ga on Sb (2−), 1.23 eV for the Ga vacancy (2−, spin 1/2), 1.35 eV for the Sb vacancy (2−, spin 1/2), 2.17 eV for the Sb vacancy (3−), 2.24 eV for Hg on Sb (3−), 1.60 eV for Hg on Te (2−), 0.87 eV for the Te vacancy (−, spin 1/2), 0.95 eV for Ga on Te (−), 2.10 eV for Hg on Sb (2−, spin 1/2), 1.14 eV for Hg on Te (−, spin 1/2), 1.27 eV for the Sb vacancy (−), 4.14 eV for interstitial Sb (3−), 2.81 eV for interstitial Te (2−), 1.43 eV for Ga on Sb (−, spin 1/2), 1.72 eV for Hg on Sb (−), 3.46 eV for interstitial Sb (2−, spin 1/2), 2.81 eV for interstitial Sb (−) and 3.03 eV for interstitial Te (−, spin 1/2). Where a defect costs more at a greater charge, by these energies it never takes that charge with the Fermi level in the gap. Around the Hg vacancy (2−), its nearest Sb (at first 2.71 Å away) moves about 0.4 Å inwards, and its 3 nearest Te (at first 2.83 Å away) move about 0.3 Å inwards.", "Interstitial Ga (3+), interstitial Ga (2+), Te on Hg (4+), Te on Hg (3+), Te on Ga (3+), Sb on Hg (3+), Sb on Hg (2+), Hg on Te (4+), Hg on Te (3+), Hg on Sb (5+), Hg on Sb (4+), Ga on Te (3+) and Ga on Te (2+) are left out, since each doesn't hold that charge here, and takes electrons from the valence band or from distant atoms. Hg on Te (4−), Hg on Te (3−), Ga on Te (3−), Ga on Te (2−) and Ga on Hg (−) are left out, since each doesn't hold that charge here, and gives electrons to the conduction band or to distant atoms. Whether a defect holds a charge was tested only in PBEsol or r²SCAN, so a state that is left out might be held with the Fermi level between r²SCAN's band edge and HSE06's. The n-type limit lies beyond r²SCAN's own band edge, so such a state could pin the Fermi level sooner. A hole or an electron in a wide orbital that is made of a band's own states is taken to move with that band's edge from r²SCAN to HSE06. The formation energies above include that change, which is 0.22 eV for interstitial Sb (2+, spin 1/2), 0.32 eV for interstitial Hg (2+), 0.16 eV for interstitial Hg (+, spin 1/2), 0.16 eV for Te on Hg (+, spin 1/2), 0.32 eV for Hg on Te (2+), 0.16 eV for Hg on Te (+, spin 1/2), 0.32 eV for Ga on Te (+), 0.16 eV for the Ga vacancy (2−, spin 1/2), 0.16 eV for interstitial Te (−, spin 1/2), 0.43 eV for interstitial Sb (3−), 0.22 eV for interstitial Sb (2−, spin 1/2), 0.43 eV for Hg on Te (2−), 0.22 eV for Hg on Te (−, spin 1/2), 0.22 eV for Hg on Sb (2−, spin 1/2) and 0.16 eV for Ga on Sb (−, spin 1/2)."]}, "run_times": {"this_property": ["Our DFT code, r²SCAN single point, 2 runs (10 atoms): 8 s (49 k-points) and 14 s (169 k-points) on 4 vCPUs (AMD EPYC).", "Our DFT code, r²SCAN single point with band energies, 3 runs (10 atoms, 100 k-points): from 12 s (bands at 3 k-points) to 18 s (bands at 55 k-points) on 4 vCPUs (AMD EPYC), summing to 47 s.", "Our DFT code, HSE06 single point with band energies, 2 runs (10 atoms, 64 k-points, bands at 3 k-points): 2.3 to 2.4 min each on 16 vCPUs (AMD EPYC).", "Our DFT code, r²SCAN single point with band energies (10 atoms, 100 k-points, bands at 4 k-points): 12 s on 4 vCPUs (Intel Xeon 6975P-C).", "Our DFT code, r²SCAN DFPT permittivity and Born charges with their ground state (10 atoms, 25 k-points): 5.8 min on 4 vCPUs (AMD EPYC 9R45).", "Our DFT code, r²SCAN DFPT Γ-point phonons with their ground state (10 atoms, 25 k-points): 52 min on 4 vCPUs (Intel Xeon 6975P-C).", "pydefect, finite-size charge corrections, 200 runs: 2 to 4 s each on 4 vCPUs, summing to 7.8 min.", "Its runs, timed or not, include those on the perfect crystal, and any on an element, but not those behind its hull of competing phases."]}}